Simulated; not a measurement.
{"title": "an adsorbed MoOCl taking Cl from the terrace, and leaving as MoOCl₂, on Mo(110) with 4 Cl on the cell's terrace", "sort": "a metal adatom's uptake of a ligand, and its desorption", "process": "chemical etching, by neutral molecules or atoms in a vacuum, with no ions, light or solvent", "equation": "*MoOCl + *Cl → MoOCl₂(g)", "notation": "A star marks an atom or group that is bound to the metal, and (g) one molecule in the gas. The adatom is written with every ligand that touches it, whether or not that also touches the terrace.", "surface": "Mo(110), with one Mo adatom as *MoOCl, and 4 further Cl on the terrace in each cell (3.6 per nm²). A learned potential relaxed 240 arrangements, and DFT 3 of the lowest that have just those ligands on the adatom, a further Cl near it and a whole terrace. The lowest that kept those ligands and the terrace in DFT began the search for paths. But the energies count from a form that r²SCAN+rVV10 puts about 0.08 eV lower. It came from a later check, which compared the minima that DFT had already met with any new ones that a learned potential proposed and DFT relaxed, with the further Cl at any distance. Another may be lower still.", "series": [{"series": "A metal's adatom takes a ligand from the terrace and desorbs (the element that it takes: Cl; the atoms of that element that it already has: 1; its other ligands, which are O atoms: 1; the atoms of that element on the cell's terrace: 4)", "what_changes": "the metal and its face", "here": "Mo on Mo(110)"}, {"series": "A metal's adatom takes a ligand from the terrace and desorbs (the metal and its face: Mo on Mo(110); the atoms of that element that it already has: 1; its other ligands, which are O atoms: 1; the atoms of that element on the cell's terrace: 4)", "what_changes": "the element that it takes", "here": "Cl"}, {"series": "A metal's adatom takes a ligand from the terrace and desorbs (the metal and its face: Mo on Mo(110); the element that it takes: Cl; its other ligands, which are O atoms: 1; the atoms of that element on the cell's terrace: 4)", "what_changes": "the atoms of that element that it already has", "here": 1}, {"series": "A metal's adatom takes a ligand from the terrace and desorbs (the metal and its face: Mo on Mo(110); the element that it takes: Cl; the atoms of that element that it already has: 1; the atoms of that element on the cell's terrace: 4)", "what_changes": "its other ligands, which are O atoms", "here": 1}, {"series": "A metal's adatom takes a ligand from the terrace and desorbs (the metal and its face: Mo on Mo(110); the element that it takes: Cl; the atoms of that element that it already has: 1; its other ligands, which are O atoms: 1)", "what_changes": "the atoms of that element on the cell's terrace", "here": 4}], "method": {"slab": "The slab was cut from the bulk crystal, with 4 atomic layers. The lowest 2 are held at the bulk's places. For this record DFT relaxed all but the 32 held atoms of the slab's 71 (Mo₆₅OCl₅), in a periodic cell of 10.89 by 10.89 Å at 109° (1.12 nm²) that is 22.5 Å high.", "dft": "Plane-wave PAW DFT, with a cutoff of 540 eV (around which the plane waves fade out), a 3×3 mesh of k-points centred on Γ, Gaussian smearing of 0.2 eV and a dipole correction. Each gas is one molecule in a box, at the same cutoff. Structures were converged on r²SCAN+rVV10's own forces, to 0.03 eV/Å unless a doubt says otherwise, by our optimiser, in which a learned potential only chooses the next point. Each energy is then a single point with a search for lower electronic states, magnetic ones included. The values in rev-vdW-DF2 and RPBE are such single points on r²SCAN+rVV10's structures, and not those methods' own minima or saddles. RPBE has no dispersion term, so can put a state that dispersion binds, as it does a large adsorbed molecule, far too high.", "search": "Paths were searched with the potential PET-MAD (PET-MAD-S 1.6, learned from r²SCAN without spin), with D3(BJ) added. From 4 choices of reacting atoms it relaxed 240 poses with the bonds half made, tried to climb from 2 of them to saddles, and drove the bonds from 30 other starts, and found 5 paths, repeats included. The choices were of these sorts: with Cl pulled along the terrace; with Cl pulled off the terrace. One of the lowest paths was then tried in DFT. A path, or another reaction altogether, may exist. Beside those counts, a second search from 21 new starts, with another learned potential, offered DFT no further path.", "zero_point_terms": "They are harmonic, from the vibrations of 8 atoms at and around the reacting bonds, with all the others held.", "warnings": "The optimiser's points go through the program's interface for dynamics, which can warn of a trajectory's energy whenever the search jumps to an unrelated structure. A real change of electronic state at a given structure shows against its single point, and is then listed as a doubt."}, "known_errors": ["This sort of step hasn't been checked against measurements. In a related check of 14 measured bonds of H, O, Cl and I atoms to metals, r²SCAN+rVV10 overbound by a mean 12% (28% in the four with a halogen), where RPBE erred by 5%.", "In 25 such steps whose site and path were searched again, from other seeds and harder, the barrier moved by a mean 0.09 eV (16%). It fell by 0.1 to 0.2 eV in four, and rose by 0.1 to 0.5 eV in six. ", "Energies are electronic ones, extrapolated to no smearing, with no zero-point, thermal or entropy terms and no spin–orbit coupling. They hold for this slab and coverage, and the slab's size wasn't varied for this case.", "The adatom stands for one that a step edge, an ion or earlier etching has supplied, and the cost of making it isn't included. Real metals often etch through a thicker reacted layer, or as dimers and trimers, which weren't calculated."], "doubts": ["The leaving molecule has an open shell, for which semilocal DFT without spin–orbit coupling is less sure. That bears only on the energies to the gas."], "reacting_bonds": {"mechanism_searched": "The adatom binds one more Cl, which may also stay bound to the terrace. The path ends at the adsorbed MoOCl₂, if that has a minimum, and the desorption is then given only as an energy.", "bonds_to_form": ["Mo65–Cl68"], "bonds_free_to_break_or_stay": ["Mo55–Cl68", "Mo56–Cl68"]}, "outcome": "No path for this step was found, so the barrier is unknown. The search ended thus: “It reacted in another way first.” The product is the lowest that a separate search with the potential found, relaxed by DFT.", "values": [{"quantity": "barrier", "definition": "No path was found.", "eV": null}, {"quantity": "reaction energy", "definition": "The energy of the products apart less that of the surface before the step. It's negative where the step releases energy. The surface after is the lowest of 3 relaxed forms.", "eV": {"r²SCAN+rVV10": 5.92, "rev-vdW-DF2": 5.58, "RPBE": 3.51}, "agreement": "The slab's 2 methods with dispersion agree on the sign, and span 0.34 eV, or 6% of r²SCAN+rVV10's value. RPBE, without dispersion, has the same sign as r²SCAN+rVV10.", "zero_point_term_to_add_eV": {"r²SCAN+rVV10": -0.04}}, {"quantity": "reaction energy to the lowest adsorbed product found", "definition": "The energy of the lowest adsorbed product of a separate search, to which no path was calculated, less that of the surface before the step. In it the adatom is on 4 terrace atoms, and has O at 2.17 Å (on 3 terrace atoms), Cl at 2.36 Å (on 1 terrace atom) and Cl at 2.59 Å (on 3 terrace atoms).", "eV": {"r²SCAN+rVV10": 0.5, "rev-vdW-DF2": 0.44, "RPBE": 0.34}, "agreement": "The slab's 2 methods with dispersion agree on the sign, and span 0.06 eV, or 12% of r²SCAN+rVV10's value. RPBE, without dispersion, has the same sign as r²SCAN+rVV10."}, {"quantity": "desorption energy from the lowest adsorbed product found", "definition": "The energy of the products apart less that of this adsorbed product. No barrier to it was searched for.", "eV": {"r²SCAN+rVV10": 5.43, "rev-vdW-DF2": 5.14, "RPBE": 3.17}, "agreement": "The slab's 2 methods with dispersion agree on the sign, and span 0.29 eV, or 5% of r²SCAN+rVV10's value. RPBE, without dispersion, has the same sign as r²SCAN+rVV10."}], "notes": ["In the surface after the step the other adsorbed Cl atoms are in the lowest arrangement that was relaxed for this record, so the energies to the gas include their rearranging."], "states": {"about": "All of these are r²SCAN+rVV10's, unless a key names another method. An atom's number is its place in the cell, and a bonded neighbour is any atom within about 1.3 times the sum of the covalent radii, which at a saddle can be a mere contact. Energies count from the surface before the step, with any arriving gas far away. Atoms' moments are Hirshfeld's. Where a molecule has no bound empty level, its LUMO is a state of its box. A d band's centre is taken from 10 eV below the Fermi level to 5 eV above. The dipole is the whole cell's, and is positive where its positive end is on top.", "in_order": [{"state": "the surface before the step", "is": "a minimum", "energy_eV": 0.0, "lengths_Å": {"Mo65–Cl68": 4.66, "Mo55–Cl68": 2.5, "Mo56–Cl68": 2.64}, "bonded_neighbours_Å": {"Mo55": "Cl68 2.50, 10 Mo at 2.54 to 3.21", "Mo56": "10 Mo at 2.63 to 3.19, Cl68 2.64, Cl70 2.64", "Mo65": "O66 2.15, Mo49 2.34, Mo50 2.42, Mo54 2.83, Mo61 3.26, Cl67 2.45", "Cl68": "Mo55 2.50, Mo51 2.53, Mo56 2.64"}, "bader_charges_e": {"Mo55": 0.17, "Mo56": 0.23, "Mo65": 0.47, "Cl68": -0.64}, "work_function_eV": 4.23, "d_band_centres_from_the_fermi_level_eV": {"Mo55": -0.42, "Mo56": -0.51, "Mo65": -0.2}, "dipole_e_Å": 0.35}, {"state": "the surface after the step", "is": "a minimum", "bonded_neighbours_Å": {"Mo55": "Cl69 2.49, 10 Mo at 2.61 to 3.17", "Mo56": "10 Mo at 2.65 to 3.15"}, "bader_charges_e": {"Mo55": 0.15, "Mo56": -0.05}, "work_function_eV": 4.55, "dipole_e_Å": 0.17}, {"state": "the leaving gas", "is": "a molecule of MoOCl₂", "lengths_Å": {"Mo65–Cl68": 2.27}, "bonded_neighbours_Å": {"Mo65": "O66 1.66, Cl67 2.27, Cl68 2.27", "Cl68": "Mo65 2.27"}, "bader_charges_e": {"Mo65": 1.86, "Cl68": -0.55}, "moments_muB": {"molecule": 2.0, "Mo65": 1.88}, "homo_lumo_gap_eV": {"r²SCAN+rVV10": 1.97}}]}, "structures": {"about": "Positions in Å of the reacting groups and the atoms that hold them, with the vacuum along +z. The minima and saddles are r²SCAN+rVV10's. The slab is periodic in its plane, so two bonded atoms may be printed a cell apart.", "the surface before the step": "Mo49 3.69 5.03 12.51; Mo50 2.67 7.78 12.60; Mo51 1.82 10.29 12.60; Mo53 6.36 5.13 12.66; Mo54 5.32 7.68 12.71; Mo55 4.62 10.20 12.61; Mo56 7.18 2.63 12.69; Mo61 0.98 5.17 12.68; Mo62 0.02 7.72 12.64; Mo65 3.46 6.39 14.41; O66 1.38 6.76 13.99; Cl67 5.87 6.45 14.90; Cl68 3.26 11.04 14.53", "the surface after the step": "Mo49 3.65 5.11 12.62; Mo50 2.79 7.66 12.55; Mo51 1.85 10.24 12.63; Mo53 2.71 15.41 12.58; Mo54 5.48 7.69 12.62; Mo55 4.46 10.31 12.64; Mo56 3.64 12.83 12.58; Mo61 0.84 5.20 12.64; Mo62 0.04 7.68 12.63"}, "run_times": ["search for an adatom's site with the learned potential PET-MAD and D3(BJ), 2 runs (71 atoms): 601 to 977 s each on 16 vCPUs (AMD EPYC).", "r²SCAN+rVV10 relaxation, with the learned potential PET-MAD choosing the steps, 11 runs (67 to 71 atoms): 143 to 897 s each on 16 vCPUs (AMD EPYC, AMD EPYC 9755, Intel Xeon).", "r²SCAN+rVV10 single point, with a search for lower electronic states, 11 runs (67 to 71 atoms): 481 to 1,117 s each on 16 vCPUs (AMD EPYC, AMD EPYC 9755).", "r²SCAN+rVV10 relaxations of a molecule in the DFT code, from several shapes and spins (4 atoms): 1,025 s on 8 vCPUs (Intel Xeon).", "starts for a second search with the learned potential PET-MAD and D3(BJ), 3 runs (71 atoms): 183 to 382 s each on 8 vCPUs (AMD EPYC).", "searches for saddles and their ends with a learned potential, and not DFT, 3 runs (71 atoms): 31 to 119 s each on one shared H100.", "search for the step's paths with the learned potential PET-MAD and D3(BJ), 3 runs (71 atoms): 2,602 to 3,567 s each on 16 vCPUs (AMD EPYC).", "r²SCAN+rVV10 search for saddles and their ends in the DFT code, with the learned potential PET-MAD choosing the steps, 2 runs (71 atoms): 4,131 to 8,165 s each on 16 vCPUs (AMD EPYC).", "search for the lowest product with the learned potential PET-MAD and D3(BJ) (71 atoms): 153 s on 16 vCPUs (AMD EPYC).", "relaxations with the learned potential PET-MAD and D3(BJ) (67 atoms): 284 s on 8 vCPUs (AMD EPYC).", "r²SCAN+rVV10 relaxation of a molecule in the DFT code, with the learned potential PET-MAD choosing the steps, 2 runs (4 atoms): 99 to 108 s each on 8 vCPUs (AMD EPYC).", "r²SCAN+rVV10 single point of a molecule in the DFT code, with a search for lower electronic states, 2 runs (4 atoms): 64 to 66 s each on 8 vCPUs (AMD EPYC).", "rev-vdW-DF2 single point of a molecule in the DFT code, with a search for lower electronic states (4 atoms): 58 s on 8 vCPUs (AMD EPYC).", "RPBE single point of a molecule in the DFT code, with a search for lower electronic states (4 atoms): 32 s on 8 vCPUs (AMD EPYC).", "rev-vdW-DF2 single point, with a search for lower electronic states, 3 runs (67 to 71 atoms): 261 to 567 s each on 16 vCPUs (AMD EPYC, AMD EPYC 9755).", "RPBE single point, with a search for lower electronic states, 3 runs (67 to 71 atoms): 292 to 529 s each on 16 vCPUs (AMD EPYC, AMD EPYC 9755).", "r²SCAN+rVV10 force constants by finite differences in the DFT code, 2 runs (67 to 71 atoms): 864 to 2,670 s each on 16 vCPUs (AMD EPYC, AMD EPYC 9755).", "r²SCAN+rVV10 force constants by finite differences in the DFT code (4 atoms): 254 s on 8 vCPUs (AMD EPYC)."]}